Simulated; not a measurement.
{"formula": "BaScMgSn2", "space_group": "I-4m2", "property": "electric field gradients and quadrupole couplings", "method": {"name": "r²SCAN", "program": "dft", "known_error": "In our tests on 74 crystals, none a known magnet or with a U, 83 quadrupole couplings lay typically 10% from the measured ones, but small ones can be far off, and in four salts with nearly degenerate d orbitals Fe's Mössbauer splittings were mostly 1.6 to 3 times too large."}, "notes": ["The gradients are for atoms at rest. Vzz is the tensor's principal value of largest size. A coupling is the size of eQVzz/h, for the isotope's tabulated quadrupole moment Q (Stone, IAEA, INDC(NDS)-0833, 2021).", "Spin–orbit coupling is left out, which can move the gradients at and beside Sn. In our tests it moved some heavy elements' by next to nothing, and Bi's in Bi₂Se₃ by over half."], "caution": "Some of these results are doubtful; see the notes after them.", "structure": {"cell": {"a": 4.861, "c": 12.755}, "sites": [["Ba", "2a", 0, 0, 0], ["Sc", "2c", 0, 0.5, 0.25], ["Mg", "2d", 0, 0.5, 0.75], ["Sn", "4e", 0, 0, 0.3797]], "relaxed_in": "r²SCAN", "starting_structure": "a calculated one from the Alexandria database"}, "values": {"sites": {"Ba": {"Vzz_1e21_V_per_m2": 1.53, "asymmetry": 0.0, "isotope": "137Ba", "quadrupole_coupling_size_MHz": 8.73, "highest_NQR_line_MHz": 4.36}, "Sc": {"Vzz_1e21_V_per_m2": -0.94, "asymmetry": 0.0, "Vzz_axis": "along c", "isotope": "45Sc", "quadrupole_coupling_size_MHz": 4.99, "highest_NQR_line_MHz": 1.07}, "Mg": {"Vzz_1e21_V_per_m2": 0.68, "asymmetry": 0.0, "isotope": "25Mg", "quadrupole_coupling_size_MHz": 3.27, "highest_NQR_line_MHz": 0.982}, "Sn": {"Vzz_1e21_V_per_m2": -20.2, "asymmetry": 0.84}}}, "ground_state": {"method": "r²SCAN", "program": "dft", "energy_above_hull_meV_per_atom": 49, "magnetic_order": "ferromagnetic", "kind_of_order_is_decided_in_this_method": false}, "notes_on_the_results": {"notes": ["The run for the nuclei lost most of the crystal's weak moments, so its values aren't those of the magnetic state.", "At Ba, Mg and Sn, a coarser mesh of k-points may change the gradient by up to a quarter, or by 0.04 × 10²¹ V/m² where it is small.", "Where the asymmetry is near 1, Vzz's sign and axis say little.", "The remaining notes are on the crystal's structure and ground state.", "The magnetic order is undecided, since the lowest states are too close to rank with confidence. DFT often gives a metal weak moments that the real one lacks, so this one's may not be real."]}, "run_times": {"this_property": ["r²SCAN single point with electric field gradients, 2 runs (5 atoms, spin-polarised): 91 s (3,087 k-points) and 97 s (1,600 k-points) on 16 vCPUs (AMD EPYC)."]}}